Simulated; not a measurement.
{"formula": "FeGaF6", "space_group": "R-3", "property": "refractive index and optical absorption", "method": {"name": "r²SCAN+U by independent particles, moved to HSE06's gap, without excitons, local fields, phonons or spin–orbit coupling", "program": "dft", "known_error": "We have no test on magnets, and in our tests on 54 other crystals with direct gaps over 1.2 eV, it missed the refractive index measured below the gap by 3% on average."}, "notes": ["In a magnet one shift for all transitions is crude, and those within an ion's own shell, which colour many such crystals, are missing.", "The onsets share the error of HSE06's gap. In our tests on 44 magnetic insulators of 3d metals, HSE06 missed the measured gap, mostly an edge of absorption, by 0.7 eV on average, and was usually too wide.", "The remaining notes are on the crystal's structure and ground state.", "In our tests on five chlorides and bromides, the gap in r²SCAN with a U was up to 1.5 eV too narrow. We have tested no fluoride, whose gap may be several eV too narrow.", "r²SCAN+U can choose the wrong magnetic order, or give one to a crystal that really has none."], "caution": "Some of these results are doubtful; see the notes after them.", "values": {"refractive_index_at_long_wavelengths": 1.52, "electronic_permittivity": 2.31, "refractive_index_at_589_nm": 1.53, "refractive_index_at_589_nm_by_polarisation": {"across c": 1.53, "along c": 1.54}, "birefringence_at_long_wavelengths": 0.005, "birefringence_at_589_nm": 0.006, "abbe_number": 47, "onset_of_direct_absorption_at_1_per_μm_eV": 5.44, "onset_above_band_gap_eV": 0.21, "onset_of_direct_absorption_at_10_per_μm_eV": 6.03, "direct_absorption_at_589_nm_per_μm": 0, "efficiency_of_an_ideal_solar_cell_0.5_μm_thick_by_direct_absorption_percent": 0.0}, "structure": {"cell": {"a": 5.016, "c": 13.287}, "sites": [["Fe", "3a", 0, 0, 0], ["Ga", "3b", 0, 0, 0.5], ["F", "18f", 0.005, 0.3865, 0.2489]], "relaxed_in": "r²SCAN+U (U = 2.5 eV on Fe)", "starting_structure": "a calculated one from the Alexandria database"}, "ground_state": {"method": "r²SCAN+U", "program": "dft", "energy_above_hull_meV_per_atom": 7, "magnetic_order": "antiferromagnetic"}, "notes_on_the_results": {"notes": ["Every transition is moved up by 1.32 eV, which makes the least direct gap 5.28 eV, as in HSE06. The band gap in HSE06 is 5.24 eV, and without phonons nothing is absorbed between the two.", "The transition across r²SCAN+U's least direct gap is forbidden or nearly so: its Kane energy 2|p|²/m is under 0.01 eV. No transition at that point up to 3.0 eV higher has a mean Kane energy of 1 eV.", "The polarisations' onsets lie close together: their spread, from where one reaches 1 per μm to where all do, is 0.03 eV.", "Up to 12 eV, the mean ε₂, smoothed, has 5 peaks, of which the lowest in energy and the most prominent are 0.28 at 5.6 eV, 2.0 at 6.2 eV, 2.0 at 7.4 eV and 1.5 at 10.1 eV.", "The order of its spins splits polarisations that the given structure makes alike, so the spread of the onsets is unsure, and the birefringence may owe something to that order."]}, "run_times": {"this_property": ["HSE06 single point with band energies (16 atoms, 24 k-points, bands at 4 k-points, spin-polarised): 36 s on 16 vCPUs (AMD EPYC).", "r²SCAN+U single point with independent-particle optics, 2 runs (16 atoms, 216 k-points, spin-polarised): 47 s (1 k-point for the optics, 37 empty bands) and 35 min (54 empty bands) on 16 vCPUs (AMD EPYC).", "Together these used 9.6 vCPU-hours."]}}